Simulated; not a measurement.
{"series": "Loss of iPr-amd from In(iPr-amd)Z2 as a radical, in the gas", "what_changes": "the ligand Z, which stays", "about": "These values are gathered from the members' own records, and the series may have further members that aren't given here. A pair of members is compared in the methods that have both. The methods disagree on it if two put it in opposite orders, each by more than any stated margin, and it's otherwise too close to tell if one is within that margin. Signs are counted likewise. A percentage is null where the mean size is within the margin. Agreement between methods doesn't show that they're right.", "quantities": [{"quantity": "the reaction's enthalpy at 298 K, in kJ/mol", "methods_and_checks": ["Single points, in Gaussian bases, on PBE0-D3(BJ) structures, with shared vibrational and spin–orbit terms. CCSD(T) is in a triple-zeta basis, with MP2's correction to quadruple zeta. A member may never have been made. The check that follows covers only the members that are marked as within it. On 36 measured main-group bond enthalpies (nearly all to H, halogens or alkyls, and none of them to Ga or In), ωB97M-V is off by a mean of 10 kJ/mol (3.1%), and passes the marks that were set beforehand."], "members": [{"member": "InMe2(iPr-amd) (Z = Me)", "ωB97M-V": 365.9, "PBE0-D3(BJ)": 349.2, "r²SCAN-D4": 339.6, "ωB97M(2)": 374.3, "CCSD(T)": 370.9}, {"member": "InCl2(iPr-amd) (Z = Cl)", "ωB97M-V": 357.0, "PBE0-D3(BJ)": 339.8, "r²SCAN-D4": 329.6, "ωB97M(2)": 367.6, "CCSD(T)": 362.1}, {"member": "In(iPr-amd)3 (Z = iPr-amd, N,N'-diisopropylacetamidinato)", "ωB97M-V": 352.9, "PBE0-D3(BJ)": 329.3, "r²SCAN-D4": 316.7, "ωB97M(2)": 352.8}], "agreement": {"margin": 4.0, "all methods": {"on_each_member's_sign": {"agree": 3, "disagree": 0}, "on_each_pair's_order": {"agree": 3, "disagree": 0}}, "PBE0-D3(BJ) against ωB97M-V": {"on_each_member's_sign": {"agree": 3, "disagree": 0}, "on_each_pair's_order": {"agree": 3, "disagree": 0}, "mean_difference": -19.2, "mean_absolute_difference_as_percent_of_the_mean_size": 5.3, "mean_absolute_difference_in_changes_between_members_as_percent_of_their_mean_size": 53.1}, "r²SCAN-D4 against ωB97M-V": {"on_each_member's_sign": {"agree": 3, "disagree": 0}, "on_each_pair's_order": {"agree": 3, "disagree": 0}, "mean_difference": -30.0, "mean_absolute_difference_as_percent_of_the_mean_size": 8.4, "mean_absolute_difference_in_changes_between_members_as_percent_of_their_mean_size": 76.2}, "ωB97M(2) against ωB97M-V": {"on_each_member's_sign": {"agree": 3, "disagree": 0}, "on_each_pair's_order": {"agree": 3, "disagree": 0}, "mean_difference": 6.3, "mean_absolute_difference_as_percent_of_the_mean_size": 1.8, "mean_absolute_difference_in_changes_between_members_as_percent_of_their_mean_size": 82.3}, "CCSD(T) against ωB97M-V": {"on_each_member's_sign": {"agree": 2, "disagree": 0}, "on_each_pair's_order": {"agree": 1, "disagree": 0}, "mean_difference": 5.05, "mean_absolute_difference_as_percent_of_the_mean_size": 1.4, "mean_absolute_difference_in_changes_between_members_as_percent_of_their_mean_size": 1.1}}}]}